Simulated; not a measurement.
{"formula": "BaSrMnTe3", "space_group": "Pnma", "property": "orbital make-up of the electronic states", "method": {"name": "r²SCAN+rVV10, with Löwdin's projections of the states", "program": "our DFT code", "known_error": "In our tests on 61 crystals, our DFT code and VASP agreed within 0.05 eV on a centre and 1 point on a share nine times in ten, but another choice of orbitals often changes a share by 10 to 60% of itself, and typically moves a centre by 0.1 eV, or by 0.3 for an early metal's d and 0.7 for a metal's p."}, "notes": ["Our DFT code projects the states on free atoms' orbitals, made orthogonal by Löwdin's method, and our own script averages over energy, so counts and shares are approximate.", "A shell's centre is the mean energy of the middle 80% of its filled states, over all its element's atoms, and its marks are the means around their 10% and 90% points. Its count includes its share of the bonds, so a formally empty shell has one too.", "Energies are from the valence-band top, and states are counted down to −12 eV, or −17 for Ba 5p, Te 5s and Te 5p. A shell may have gaps between its marks, so its centre is a mean and needn't be a level. Weight in a distant band can pull a mark far out, and the centre too.", "The shares of the highest filled and the lowest empty state are means over any states that are degenerate with them. Those within 0.3 eV can differ, since a flatter band nearby can outweigh that state.", "The rest of the states lies in shells that aren't named, such as most elements' outer s, or in no orbital, as between the atoms. Most metals' empty p shells aren't projected on, so their neighbours' counts and shares take in part of that weight.", "The empty d shells of Ba and Sr are projected on for the shares, and not for the counts.", "The d shells of Ba and Sr are wide enough to take in part of the neighbours' states, so their weight in the filled states can be too high.", "These states are calculated without spin–orbit coupling, which would split Ba 5p and Te 5p.", "The remaining notes are on the crystal's structure and ground state.", "Without a U, the gap in r²SCAN+rVV10 of a compound with moments on an open d shell can be several times too narrow.", "With spin–orbit coupling a gap in r²SCAN+rVV10 is usually too narrow, so it needn't be nearer the real one than the gap without.", "r²SCAN+rVV10 can choose the wrong magnetic order, or give one to a crystal that really has none."], "caution": "The crystal's structure or ground state is in some doubt; see the notes after the results.", "values": {"filled_shells": {"Ba 5p": {"electrons_per_atom": 6.0, "centre_eV": -12.92, "lower_mark_eV": -13.1, "upper_mark_eV": -12.4}, "Mn 3d": {"electrons_per_atom": 5.4, "centre_eV": -2.93, "lower_mark_eV": -3.5, "upper_mark_eV": -1.0}, "Te 5s": {"electrons_per_atom": 1.8, "centre_eV": -10.18, "lower_mark_eV": -10.7, "upper_mark_eV": -9.4}, "Te 5p": {"electrons_per_atom": 5.2, "centre_eV": -1.73, "lower_mark_eV": -3.4, "upper_mark_eV": -0.6}}, "shares_within_0.3_eV_of_the_valence_band_top_percent": {"Te 5p": 77, "Mn 3d": 12, "Sr 4d": 4, "Ba 5d": 3, "the rest": 3}, "shares_within_0.3_eV_of_the_conduction_band_bottom_percent": {"Mn 3d": 41, "Sr 4d": 21, "Ba 5d": 15, "Te 5p": 5, "Te 5s": 1, "the rest": 17}, "shares_of_the_highest_filled_state_percent": {"Te 5p": 80, "Mn 3d": 12, "Ba 5d": 2, "Sr 4d": 2, "the rest": 2}, "shares_of_the_lowest_empty_state_percent": {"Ba 5d": 37, "Sr 4d": 25, "Mn 3d": 19, "Te 5p": 3, "Te 5s": 1, "the rest": 14}}, "structure": {"cell": {"a": 9.677, "b": 4.698, "c": 18.251}, "sites": [["Ba", "4c", 0.0791, 0.25, 0.2078], ["Sr", "4c", 0.2573, 0.25, 0.9592], ["Mn", "4c", 0.1286, 0.25, 0.6338], ["Te", "4c", 0.0043, 0.25, 0.4015], ["Te", "4c", 0.1887, 0.25, 0.7791], ["Te", "4c", 0.3746, 0.25, 0.5632]], "relaxed_in": "r²SCAN+rVV10", "starting_structure": "a calculated one from the Open Quantum Materials Database"}, "ground_state": {"method": "r²SCAN+rVV10", "program": "our DFT code", "energy_above_hull_meV_per_atom": 23, "magnetic_order": "antiferromagnetic"}, "notes_on_the_results": {"notes": ["The highest energy at which Ba 5p holds most of the states is −12.76 eV, and the next band begins 1.75 eV above that.", "The remaining notes are on the crystal's structure and ground state.", "The ground state's band edges weren't searched for again with spin–orbit coupling, so its gap with that may be too wide."]}, "run_times": {"this_property": ["Our DFT code, r²SCAN+rVV10 single point with density of states, 2 runs (48 atoms, 3×3×3 k-mesh, 108-point k-mesh for the density of states, spin-polarised): 5.6 to 9.4 min each on 16 vCPUs.", "Of these, the runs added for the analysis of the shells (methods run: r²SCAN+rVV10) used 2.5 vCPU-hours.", "Of these, the runs added for the analysis of the band edges (methods run: r²SCAN+rVV10) used 90 vCPU-minutes.", "A calculation may also rest on runs that weren't added for it."]}}